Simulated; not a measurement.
{"material": "amorphous SiO₂/largely crystalline HfO₂ with an oxide layer of 75% Sm and 25% P", "family": "dipole layers between amorphous silica and largely crystalline hafnia", "design": {"dopant": "Sm", "codopant": "P", "share": 25}, "added_cations_1e14_per_cm2": {"P": 1.81, "Sm": 5.44}, "method": "Learned potentials made this structure. NEP89 quenched the two films, and PET-MAD relaxed them, and then, with every mass set to 25 u, melted the middle of the stack at 5000 K, held it at 3200 K for 4.5 ps, cooled it to 1400 K in 9 ps and then to 100 K, and relaxed it. r²SCAN in our DFT code at 500 eV (PAW, Γ point, dipole correction) then relaxed it for up to 12 steps, towards 0.12 eV/Å. Atoms tagged 0 stayed where the potentials put them, and those tagged 2 moved as one body. The undoped stacks' and crystalline oxides' values were calculated beforehand in our DFT code, with the same PAW files. A threshold shift is the vacuum step of a blank, which is the same stack with a layer of HfO₂, less this stack's. The learned potential is poor for open 4f shells, so it melted Y in place of Sm, and only the DFT relaxation tells the two apart. There Sm is trivalent, with its 4f electrons held in the core, so their levels are left out of the gap. In trials with P alone, no chain of bonds joined the silica to the hafnia in 3 of 16 cells. The shift of such a cell is that of two separate faces with the oxide between them, and not of a bonded gate stack.", "check_against_measurements": "This method missed its check: for six elements, differences between mean shifts were 0.32 V off, where 0.25 was allowed and predicting no change gives 0.44. That supports a large change's direction, and not its size. The other quantities are unchecked. No measured shift was compared for P. No measured shift was compared for Sm.", "limits": "There is no silicon channel, gate metal or fixed charge, and the layer was put at the interface by hand. The potentials have no explicit long-range electrostatics. PET-MAD's energies favour large dipoles more than r²SCAN's do, so it probably exaggerates differences between layers. The slab's free faces can set its gap. The melt's height is fixed by an assumed volume for each oxide, which the added thickness mostly repeats.", "note": "This is one small glass. Its step scatters from glass to glass by 0.6 to 1.2 V, depending on the layer, so only the mean of many is a prediction. A state's shares are as our DFT code divides it among the atoms, and another division would give other shares.", "caution": "Some of these results are doubtful; see the notes after them.", "zero_of_the_shifts": "The blank only adds HfO₂ to HfO₂, which should shift nothing, yet its vacuum step lies 0.26 ± 0.05 V from that of the stack with no layer, for an unknown cause. So the zero of these shifts is unsure by about that much, and those from the blank were mostly more negative than the measured ones.", "threshold_shift_of_all_cells_V": {"mean": -0.531, "standard_error": 0.08, "cells": 126, "mean_from_the_stack_with_no_layer": -0.278}, "r2SCAN": {"vacuum_step_hafnia_less_silica_eV": -0.112, "slab_gap_eV": 4.29, "highest_filled_state_shares": {"O": 0.95, "Si": 0.0, "Hf": 0.05, "P": 0.0, "Sm": 0.0}, "lowest_empty_state_shares": {"O": 0.64, "Si": 0.14, "Hf": 0.15, "P": 0.0, "Sm": 0.06}, "threshold_shift_V": -1.284, "largest_force_left_eV_per_angstrom": 0.07, "dopants": {"P": {"effective_coordination_number": 3.96, "oxygen_bond_angstrom": 1.537, "share_of_its_oxygens_on_Si": 0.0, "share_of_its_oxygens_on_Hf": 0.62}, "Sm": {"effective_coordination_number": 5.24, "oxygen_bond_angstrom": 2.306, "share_of_its_oxygens_on_Si": 0.13, "share_of_its_oxygens_on_Hf": 0.81}}, "Si_O_Si_bridges": 45, "oxygens_on_one_Si": 6, "O_O_bonds": 0}, "structure_from_the_learned_potentials": {"cell_angstrom": [10.5, 10.5, 30.0], "elements": "O O Si O Si O O O O O Si Si O O O O O O O Si O O Si O O O O O Si O O O O Si O Si O Si O O Si O O O Si O O O Si O Si Si Si Si Si O O O O O O O O O Si Si Si Si O Si O Si O O O Hf O O O O O O O Hf Hf O O O O O Hf Hf O O O O O O Hf Hf O O Hf O Hf O O Hf Hf O Hf Hf O O Hf O Hf O O Hf O O O O O O Hf O Hf O O Hf O O O Hf O Hf Hf O O Hf Hf O P O O Sm O O O O Sm O P Sm O O O O O Sm O Sm O Sm", "tags": "1110110010000111110001001100101010111010100110110100000000110000011111112122121211122221112122111121111112211221122212222121222211221112112221121111111111111111111111", "positions_angstrom": [[3.893, 5.334, 11.854], [10.362, 4.592, 9.816], [1.914, 0.566, 9.655], [2.556, 7.418, 8.9], [2.677, 4.512, 11.196], [0.779, 10.343, 14.949], [2.048, 0.667, 8.073], [3.734, 3.728, 6.139], [1.422, 9.574, 10.036], [0.396, 8.59, 7.855], [4.088, 7.032, 8.549], [5.14, 9.681, 7.02], [4.251, 5.845, 7.462], [3.606, 3.188, 14.774], [2.409, 0.914, 13.008], [9.065, 2.106, 15.128], [0.388, 7.185, 10.219], [1.298, 5.218, 11.92], [7.866, 5.01, 7.75], [4.957, 4.532, 6.824], [5.914, 10.472, 8.222], [8.346, 10.46, 9.308], [1.022, 4.642, 8.713], [4.654, 8.32, 7.76], [6.597, 1.433, 10.617], [6.327, 9.367, 10.551], [7.579, 8.41, 8.051], [7.849, 2.363, 8.49], [10.448, 1.597, 11.644], [9.134, 9.117, 5.978], [3.04, 3.027, 11.732], [1.551, 3.405, 7.801], [7.261, 4.33, 10.148], [1.189, 8.236, 9.203], [7.246, 10.455, 12.849], [0.015, 5.788, 10.936], [6.439, 6.123, 11.899], [7.139, 3.821, 8.57], [4.345, 7.776, 12.358], [9.204, 5.132, 5.607], [3.418, 8.169, 13.649], [6.347, 9.361, 5.945], [3.873, 10.435, 6.347], [2.402, 4.802, 9.638], [6.254, 0.187, 11.626], [7.524, 7.031, 5.864], [7.751, 4.031, 12.849], [0.932, 1.648, 10.345], [2.306, 0.413, 6.489], [3.326, 0.825, 10.365], [7.704, 5.474, 6.202], [7.001, 9.549, 9.045], [0.225, 5.644, 5.995], [2.143, 3.384, 6.259], [7.676, 8.526, 6.425], [5.615, 3.677, 8.04], [6.231, 4.824, 5.795], [2.024, 1.841, 5.756], [4.903, 6.75, 9.9], [9.035, 1.93, 10.966], [0.423, 7.21, 5.539], [0.58, 5.734, 7.588], [1.295, 9.807, 5.823], [1.266, 4.502, 5.43], [0.193, 8.676, 6.264], [4.937, 6.552, 11.504], [7.6, 5.03, 11.581], [8.003, 1.452, 9.831], [9.078, 5.813, 11.651], [1.306, 10.279, 13.447], [4.871, 0.78, 12.293], [3.452, 1.407, 11.88], [9.199, 6.981, 22.735], [2.862, 9.016, 16.917], [7.45, 9.734, 24.509], [5.702, 8.445, 24.129], [6.75, 9.625, 16.238], [2.204, 4.461, 22.545], [4.064, 5.811, 20.911], [3.954, 2.051, 24.568], [7.242, 0.364, 20.78], [0.875, 7.385, 16.714], [10.458, 4.966, 14.881], [9.206, 3.202, 24.133], [0.451, 0.617, 23.035], [5.708, 4.453, 22.548], [0.455, 2.051, 24.562], [0.859, 8.322, 20.071], [8.648, 9.001, 19.399], [5.16, 10.256, 18.487], [9.2, 8.446, 24.128], [9.44, 7.524, 20.404], [3.947, 9.735, 24.503], [7.451, 7.294, 24.556], [0.162, 2.817, 12.725], [3.88, 1.171, 16.353], [8.486, 7.124, 16.215], [9.164, 6.424, 18.798], [7.451, 5.862, 23.029], [9.064, 0.444, 19.874], [6.135, 7.829, 19.812], [4.958, 7.668, 16.786], [5.94, 5.803, 20.103], [7.419, 1.964, 17.316], [2.071, 9.965, 20.415], [3.949, 7.296, 24.555], [3.951, 4.491, 24.501], [6.791, 3.848, 17.712], [4.745, 9.637, 16.394], [0.447, 9.736, 24.5], [3.95, 5.864, 23.029], [9.897, 6.027, 16.813], [3.897, 0.572, 20.788], [7.456, 2.049, 24.57], [3.952, 0.617, 23.041], [0.453, 4.492, 24.496], [3.01, 7.047, 16.765], [5.705, 9.704, 22.55], [2.202, 6.984, 22.731], [5.706, 3.199, 24.136], [2.204, 1.731, 22.747], [9.674, 0.327, 17.836], [5.701, 6.978, 22.739], [3.507, 8.498, 20.453], [2.199, 9.707, 22.545], [9.204, 4.456, 22.546], [2.204, 3.203, 24.131], [5.705, 1.728, 22.754], [9.348, 3.619, 13.938], [7.787, 6.07, 20.947], [9.202, 1.732, 22.749], [7.453, 0.614, 23.042], [0.301, 0.431, 20.908], [2.871, 6.407, 18.578], [0.397, 5.946, 20.904], [2.2, 8.448, 24.124], [2.054, 0.334, 18.652], [5.478, 9.619, 20.357], [0.451, 5.866, 23.023], [7.456, 4.49, 24.504], [9.196, 9.707, 22.549], [9.391, 2.227, 17.248], [2.358, 6.791, 20.353], [0.452, 7.296, 24.551], [1.637, 3.938, 17.624], [9.362, 2.419, 19.328], [2.254, 4.9, 16.522], [9.265, 4.414, 20.124], [8.66, 4.261, 17.084], [0.934, 2.795, 16.85], [3.034, 6.789, 14.541], [4.965, 3.272, 16.908], [3.795, 1.548, 18.657], [0.064, 0.172, 12.42], [4.558, 2.405, 15.664], [2.147, 4.748, 14.315], [2.684, 3.442, 18.591], [2.001, 8.819, 13.135], [4.247, 9.233, 14.503], [5.774, 1.923, 14.9], [0.526, 4.733, 18.335], [7.458, 0.57, 14.862], [6.172, 5.776, 18.117], [7.084, 7.838, 17.636], [6.891, 3.908, 19.667], [0.836, 9.633, 16.951]]}, "structure_after_r2SCAN": {"cell_angstrom": [10.5, 10.5, 30.0], "elements": "O O Si O Si O O O O O Si Si O O O O O O O Si O O Si O O O O O Si O O O O Si O Si O Si O O Si O O O Si O O O Si O Si Si Si Si Si O O O O O O O O O Si Si Si Si O Si O Si O O O Hf O O O O O O O Hf Hf O O O O O Hf Hf O O O O O O Hf Hf O O Hf O Hf O O Hf Hf O Hf Hf O O Hf O Hf O O Hf O O O O O O Hf O Hf O O Hf O O O Hf O Hf Hf O O Hf Hf O P O O Sm O O O O Sm O P Sm O O O O O Sm O Sm O Sm", "tags": "1110110010000111110001001100101010111010100110110100000000110000011111112122121211122221112122111121111112211221122212222121222211221112112221121111111111111111111111", "positions_angstrom": [[3.913, 5.325, 11.807], [10.353, 4.583, 9.801], [1.896, 0.57, 9.649], [2.556, 7.418, 8.9], [2.682, 4.53, 11.157], [0.724, 10.322, 14.866], [2.048, 0.667, 8.073], [3.734, 3.728, 6.139], [1.426, 9.574, 10.034], [0.396, 8.59, 7.855], [4.088, 7.032, 8.549], [5.14, 9.681, 7.02], [4.251, 5.845, 7.462], [3.563, 3.08, 14.631], [2.344, 0.902, 12.932], [9.09, 2.191, 15.056], [0.347, 7.19, 10.185], [1.301, 5.253, 11.853], [7.866, 5.01, 7.75], [4.957, 4.532, 6.824], [5.914, 10.472, 8.222], [8.337, 10.462, 9.329], [1.022, 4.642, 8.713], [4.654, 8.32, 7.76], [6.548, 1.43, 10.569], [6.271, 9.353, 10.51], [7.579, 8.41, 8.051], [7.849, 2.363, 8.49], [10.419, 1.633, 11.603], [9.134, 9.117, 5.978], [2.995, 3.045, 11.719], [1.551, 3.405, 7.801], [7.23, 4.354, 10.134], [1.189, 8.236, 9.203], [7.24, 10.431, 12.735], [-0.008, 5.792, 10.91], [6.434, 6.182, 11.885], [7.139, 3.821, 8.57], [4.275, 7.798, 12.284], [9.204, 5.132, 5.607], [3.309, 8.166, 13.563], [6.347, 9.361, 5.945], [3.873, 10.435, 6.347], [2.413, 4.818, 9.602], [6.199, 0.179, 11.575], [7.524, 7.031, 5.864], [7.643, 4.028, 12.812], [0.882, 1.652, 10.289], [2.306, 0.413, 6.489], [3.304, 0.871, 10.336], [7.704, 5.474, 6.202], [7.001, 9.549, 9.045], [0.225, 5.644, 5.995], [2.143, 3.384, 6.259], [7.676, 8.526, 6.425], [5.615, 3.677, 8.04], [6.231, 4.824, 5.795], [2.024, 1.841, 5.756], [4.924, 6.743, 9.876], [8.992, 1.982, 10.956], [0.423, 7.21, 5.539], [0.58, 5.734, 7.588], [1.295, 9.807, 5.823], [1.266, 4.502, 5.43], [0.193, 8.676, 6.264], [4.925, 6.576, 11.483], [7.554, 5.049, 11.569], [7.976, 1.458, 9.834], [9.067, 5.775, 11.65], [1.239, 10.264, 13.366], [4.834, 0.78, 12.262], [3.422, 1.423, 11.863], [9.145, 7.024, 22.633], [2.851, 8.948, 16.972], [7.396, 9.777, 24.406], [5.648, 8.488, 24.026], [6.658, 9.602, 16.137], [2.15, 4.504, 22.443], [3.981, 5.84, 20.829], [3.899, 2.094, 24.465], [7.176, 0.395, 20.694], [0.864, 7.32, 16.602], [10.356, 4.973, 14.813], [9.152, 3.245, 24.031], [0.397, 0.66, 22.932], [5.653, 4.496, 22.446], [0.401, 2.094, 24.46], [0.814, 8.382, 19.869], [8.578, 9.028, 19.34], [5.162, 10.167, 18.396], [9.146, 8.489, 24.025], [9.411, 7.557, 20.306], [3.893, 9.778, 24.401], [7.397, 7.336, 24.453], [0.162, 2.87, 12.656], [3.918, 1.134, 16.243], [8.49, 7.159, 16.06], [9.129, 6.514, 18.676], [7.397, 5.905, 22.926], [8.99, 0.458, 19.816], [6.05, 7.796, 19.792], [4.917, 7.589, 16.586], [5.849, 5.772, 20.043], [7.35, 1.999, 17.148], [2.023, 10.02, 20.308], [3.894, 7.338, 24.452], [3.897, 4.534, 24.398], [6.695, 3.86, 17.627], [4.666, 9.576, 16.319], [0.393, 9.78, 24.397], [3.896, 5.907, 22.926], [9.844, 6.034, 16.703], [3.865, 0.581, 20.714], [7.401, 2.092, 24.467], [3.898, 0.66, 22.938], [0.399, 4.535, 24.394], [2.984, 6.991, 16.679], [5.651, 9.747, 22.448], [2.148, 7.027, 22.628], [5.652, 3.242, 24.033], [2.15, 1.774, 22.644], [9.539, 0.35, 17.742], [5.647, 7.021, 22.636], [3.447, 8.531, 20.354], [2.145, 9.75, 22.443], [9.15, 4.499, 22.443], [2.15, 3.246, 24.029], [5.65, 1.771, 22.651], [9.292, 3.652, 13.838], [7.719, 6.079, 20.829], [9.148, 1.775, 22.647], [7.399, 0.657, 22.94], [0.259, 0.472, 20.804], [2.881, 6.375, 18.497], [0.365, 6.029, 20.805], [2.146, 8.49, 24.022], [2.056, 0.409, 18.562], [5.408, 9.585, 20.288], [0.396, 5.909, 22.921], [7.402, 4.533, 24.401], [9.141, 9.75, 22.446], [9.328, 2.257, 17.185], [2.311, 6.835, 20.236], [0.398, 7.339, 24.448], [1.586, 3.946, 17.554], [9.263, 2.394, 19.241], [2.238, 4.866, 16.444], [9.218, 4.441, 20.012], [8.604, 4.296, 17.141], [0.876, 2.808, 16.785], [2.955, 6.786, 14.428], [4.906, 3.292, 16.752], [3.889, 1.625, 18.607], [-0.008, 0.202, 12.36], [4.554, 2.369, 15.53], [2.086, 4.674, 14.203], [2.614, 3.466, 18.539], [1.901, 8.803, 13.002], [4.081, 9.259, 14.425], [5.786, 1.958, 14.761], [0.49, 4.766, 18.249], [7.511, 0.538, 14.8], [6.108, 5.769, 18.056], [7.061, 7.858, 17.587], [6.686, 3.838, 19.576], [0.768, 9.596, 16.937]]}, "notes_on_the_results": {"known_limit": "Where our DFT code holds a lanthanide's 4f shell in the core, it uses pslibrary's PAW files with an added f projector. That projector was set by agreement with VASP, so a repeat in VASP isn't wholly independent. "}, "run_times": ["melt and quench of 2 cells with the learned potential PET-MAD, 64 runs (166 atoms): 2,978 to 6,451 s each on 4 vCPUs (AMD EPYC, Intel Xeon).", "r²SCAN relaxation in our DFT code, 128 runs (166 atoms): 169 to 1,270 s each on 16 vCPUs (AMD EPYC, Intel Xeon).", "HSE06 single point in our DFT code, 3 runs (166 atoms): 434 to 578 s each on 16 vCPUs (AMD EPYC)."]}